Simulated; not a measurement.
{"formula": "La2TiIr3Si4", "space_group": "P-4m2", "property": "orbital make-up of the electronic states", "method": {"name": "r²SCAN, with Löwdin's projections of the states", "program": "our DFT code", "known_error": "In our tests on 61 crystals, our DFT code and VASP agreed within 0.05 eV on a centre and 1 point on a share nine times in ten, but another choice of orbitals often changes a share by 10 to 60% of itself, and typically moves a centre by 0.1 eV, or by 0.3 for an early metal's d and 0.7 for a metal's p."}, "notes": ["Our DFT code projects the states on free atoms' orbitals, made orthogonal by Löwdin's method, and our own script averages over energy, so counts and shares are approximate.", "A shell's centre is the mean energy of the middle 80% of its filled states, over all its element's atoms, and its marks are the means around their 10% and 90% points. Its count includes its share of the bonds, so a formally empty shell has one too.", "Energies are from the Fermi level, and states are counted down to −12 eV, or −17 for La 5d, Ti 3d and Si 3p. A shell may have gaps between its marks, so its centre is a mean and needn't be a level. Weight in a distant band can pull a mark far out, and the centre too.", "Densities of states are of both spins, and are converged to about 5%, except beside narrow peaks and in dips. Those at the Fermi level are averaged over about 0.1 eV, so beside a steep edge they take in its tail.", "The rest of the states lies in shells that aren't named, such as most elements' outer s, or in no orbital, as between the atoms. Most metals' empty p shells aren't projected on, so their neighbours' counts and shares take in part of that weight.", "The d shell of La is wide enough to take in part of the neighbours' states, so its weight in the filled states and at the Fermi level can be too high.", "The f shell of La is empty in the free atom, so its count is mixed in from other states, and its weight in the filled states and at the Fermi level depends much on the projection.", "These states are calculated without spin–orbit coupling, which would split Ir 5d."], "values": {"filled_shells": {"La 5d": {"electrons_per_atom": 2.2, "centre_eV": -2.83, "lower_mark_eV": -7.9, "upper_mark_eV": -0.4}, "La 4f": {"electrons_per_atom": 0.2, "centre_eV": -1.83, "lower_mark_eV": -5.2, "upper_mark_eV": -0.2}, "Ti 3d": {"electrons_per_atom": 2.9, "centre_eV": -1.67, "lower_mark_eV": -5.1, "upper_mark_eV": -0.3}, "Ir 5d": {"electrons_per_atom": 8.1, "centre_eV": -3.09, "lower_mark_eV": -5.4, "upper_mark_eV": -1.2}, "Si 3p": {"electrons_per_atom": 2.8, "centre_eV": -3.5, "lower_mark_eV": -7.1, "upper_mark_eV": -0.7}}, "states_at_the_fermi_level_per_eV_per_atom": 0.68, "mean_states_per_eV_per_atom_in_ranges_from_the_fermi_level": {"−1.5 to 0 eV": 0.7, "−0.3 to 0 eV": 0.64, "0 to 0.3 eV": 0.63, "0 to 1.5 eV": 0.62}, "shares_at_the_fermi_level_percent": {"Ir 5d": 25, "Si 3p": 24, "La 5d": 20, "Ti 3d": 18, "La 4f": 3, "the rest": 10}, "states_at_the_fermi_level_per_eV_per_atom_of_its_element": {"La 5d": 0.68, "La 4f": 0.12, "Ti 3d": 1.25, "Ir 5d": 0.56, "Si 3p": 0.4}}, "structure": {"cell": {"a": 4.186, "c": 10.385}, "sites": [["La", "2g", 0, 0.5, 0.2578], ["Ti", "1a", 0, 0, 0], ["Ir", "1b", 0.5, 0.5, 0], ["Ir", "2g", 0, 0.5, 0.619], ["Si", "1c", 0.5, 0.5, 0.5], ["Si", "1d", 0, 0, 0.5], ["Si", "2g", 0, 0.5, 0.859]], "relaxed_in": "r²SCAN", "starting_structure": "a calculated one from the Alexandria database"}, "ground_state": {"method": "r²SCAN", "program": "our DFT code", "energy_above_hull_meV_per_atom": 76, "magnetic_order": "none"}, "notes_on_the_results": {"notes": ["Within 1.5 eV of the Fermi level the density of states, per eV and atom and averaged over about 0.1 eV, is highest (1.03) at +1.35 eV. Within 1.5 eV of the Fermi level it is lowest (0.32) at +0.60 eV."]}, "run_times": {"this_property": ["Our DFT code, r²SCAN single point with density of states (10 atoms, 324 k-points, 1,792-point k-mesh for the density of states): 22 s on 16 vCPUs (AMD EPYC)."]}}